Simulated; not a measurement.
{"formula": "C30H32N2", "space_group": "P-1", "property": "refractive index and optical absorption", "method": {"name": "r²SCAN+rVV10 by independent particles, moved to HSE06's gap, without excitons, local fields, phonons or spin–orbit coupling", "program": "dft", "known_error": "In our tests on three crystals of molecules or rare-gas atoms the refractive index was 6 to 9% too high, partly because their relaxed cells are denser than the measured ones."}, "notes": ["Local fields, which are strong in a molecule or a molecular ion, would lower the index most along its bonds, and can halve the birefringence.", "The onsets rest on HSE06's gap, which is too narrow in such crystals, and leave out excitons, which lower a real edge and so take back much of that error, or reverse it. In our two tests, that gap lay 0.3 and 0.4 eV above the measured edge of absorption.", "Coordinates of k are in the reciprocal axes of the conventional cell.", "The remaining notes are on the crystal's structure and ground state.", "In a crystal of molecules, the gap in r²SCAN+rVV10 was typically 35 to 45% narrower than by G₀W₀ in our tests."], "structure": {"cell": {"a": 6.076, "b": 9.011, "c": 10.992, "alpha": 75.81, "beta": 83.87, "gamma": 76.91}, "sites": [["C", "2i", -0.0163, 0.3981, 0.2652], ["C", "2i", 0.1119, 0.6132, 0.309], ["C", "2i", 0.0969, 0.3387, 0.6314], ["C", "2i", 0.1521, 0.4824, 0.2573], ["C", "2i", 0.1449, 0.1988, 0.5737], ["C", "2i", 0.2254, 0.555, 0.6749], ["C", "2i", 0.2224, 0.113, 0.0605], ["C", "2i", 0.2479, 0.2538, 0.9793], ["C", "2i", 0.2651, 0.4239, 0.6241], ["C", "2i", 0.248, 0.9966, 0.7557], ["C", "2i", 0.3804, 0.0347, 0.1492], ["C", "2i", 0.4338, 0.3157, -0.0125], ["C", "2i", 0.4257, 0.9658, 0.5551], ["C", "2i", 0.4068, 0.7629, 0.924], ["C", "2i", 0.4313, 0.9045, 0.8427], ["H", "2i", -0.0109, 0.1533, 0.5782], ["H", "2i", 0.0173, 0.2963, 0.2249], ["H", "2i", 0.0785, 0.0635, 0.0538], ["H", "2i", 0.1242, 0.3151, 0.9101], ["H", "2i", 0.1434, 0.0871, 0.8004], ["H", "2i", 0.1352, 0.9205, 0.7455], ["H", "2i", 0.1931, 0.2364, 0.4744], ["H", "2i", 0.2439, 0.6788, 0.3024], ["H", "2i", 0.3137, 0.446, 0.2098], ["H", "2i", 0.357, 0.621, 0.6674], ["H", "2i", 0.261, 0.7141, 0.9186], ["H", "2i", 0.2928, 0.9241, 0.5195], ["H", "2i", 0.3621, 0.9243, 0.2121], ["H", "2i", 0.4277, 0.3864, 0.5775], ["H", "2i", 0.454, 0.4258, 0.925], ["H", "2i", 0.4729, 0.1362, 0.3845], ["N", "2i", 0.3295, 0.0767, 0.6332]], "relaxed_in": "r²SCAN+rVV10", "starting_structure": "a measured one from the Crystallography Open Database"}, "values": {"refractive_index_at_long_wavelengths": 1.74, "electronic_permittivity": 3.01, "refractive_index_at_589_nm": 1.77, "refractive_index_at_589_nm_by_polarisation": {"at 11° from c": 1.68, "at 47° from b": 1.77, "at 33° from a": 1.86}, "birefringence_at_long_wavelengths": 0.16, "birefringence_at_589_nm": 0.177, "abbe_number": 28, "onset_of_direct_absorption_at_1_per_μm_eV": 4.8, "onset_above_band_gap_eV": 0.06, "onset_of_direct_absorption_at_10_per_μm_eV": 5.42, "direct_absorption_at_589_nm_per_μm": 0, "efficiency_of_an_ideal_solar_cell_0.5_μm_thick_by_direct_absorption_percent": 0.0}, "ground_state": {"method": "r²SCAN+rVV10", "program": "dft", "energy_above_hull_meV_per_atom": 151, "magnetic_order": "none"}, "notes_on_the_results": {"notes": ["Every transition is moved up by 1.04 eV, which makes the least direct gap 4.77 eV, as in HSE06. The band gap in HSE06 is 4.73 eV, and without phonons nothing is absorbed between the two.", "The transition across r²SCAN+rVV10's least direct gap, at a point near k = (0.27, 0.4, −0.04), is weak: its Kane energy 2|p|²/m is 0.05 eV, as a mean over polarisations. The first transition at that point whose mean Kane energy is 1 eV or more lies 1.05 eV higher.", "Some polarisation reaches 1 per μm at 4.77 eV, and at 5.06 eV all of them do, a spread of 0.29 eV. The first polarisation lies at 19° from b and the last nearly perpendicular to the ab plane, 88° apart. In between, the strongest absorption falls back to 0.76 per μm, at 4.91 eV.", "Up to 12 eV, the mean ε₂, smoothed by 0.1 eV, has peaks of 7.4 at 6.3 eV and 0.84 at 8.4 eV.", "The remaining notes are on the crystal's structure and ground state.", "Its volume ends 7% smaller than in the measured structure from which it began. The calculation leaves out thermal and zero-point expansion."]}, "run_times": {"this_property": ["HSE06 single point with band energies (64 atoms, 12 k-points, bands at 8 k-points): 33 s on 16 vCPUs (AMD EPYC).", "r²SCAN+rVV10 single point with independent-particle optics (64 atoms, 36 k-points, 18-point k-mesh for the optics, 226 bands, k·p interpolation between the k-points): 31 s on 16 vCPUs (AMD EPYC).", "r²SCAN+rVV10 single point with independent-particle optics (64 atoms, 36 k-points, 1 k-point for the optics, 93 empty bands): 50 s on 16 vCPUs (Intel Xeon).", "Together these used 30 vCPU-minutes."]}}